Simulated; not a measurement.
{"series": "Guests put into the same voids of amorphous W₂C, in which only the guest changes", "guest": "Zr", "host": "amorphous W₂C", "what": "One extra Zr atom, put in turn into each cell's roomiest void and the roomiest that lies 4.5 Å or more from that, and the lowest way that was found out of the place in which it comes to rest. That can be the site of a host atom, which it has pushed away. These are single hops, often uphill or with neighbours moving too, and not a path across the film.", "method": "Plane-wave PAW DFT in our DFT code, in neutral cells at the host's own lattice, with a Gaussian smearing of 0.1 eV and no vibrational terms. r²SCAN relaxed the atoms to about 0.025 eV/Å, and ran climbing-image elastic bands to 0.06, at the one k-point (¼, ¼, ¼) and without the program's default test that a top has only one unstable direction. Its energies are single points with a search for lower electronic states, on a shifted 2×2×2 mesh, with a smooth cutoff centred on 510 eV, and are extrapolated to no smearing. PBEsol and RPBE have the same structures, scaled to the host's volume in that functional, with no relaxation or search of their own, so a very low barrier can come out negative. They start from r²SCAN's state, or for a foreign guest from V to Ni afresh, with a moment on it.", "search": "The learned potential PET-MAD-S 1.6 let the guest fall, up to six times, to any lower state that it found within 2 Å or behind a barrier under 0.3 eV. It then pulled it in up to 16 directions until it rested in a well 2 Å or more away, and relaxed up to six of those paths. r²SCAN ran up to four of the lowest. From r²SCAN's start, another learned potential then made bands to up to 32 points around the guest, and r²SCAN ran up to three of the lowest. Where r²SCAN met a lower start, both searches proposed again from there, for up to six rounds in all. r²SCAN's lowest band from the last start that moves the guest 1.8 Å or more is given, with any that ends in a well preferred.", "definitions": "The solution energy is the cell's with the guest, less the host's and that of an atom of the guest's element. Where the host relaxed to a lower state once the guest was taken out, that state is the reference (host_settled_by_eV). The barrier is the path's top over its start, and the top over the element is the sum of those two. Any settling of the glass along the path counts in its top and end. Where the guest's resting place includes the chief moves of a still lower state, which the same cell reached once a guest was taken out in another run, that one is the reference (host_settled_in_another_run_by_eV). An element's reference is its crystal, relaxed in each functional: hexagonal close-packed Zr. A rate is (kT/h) exp(−barrier/kT), with that prefactor assumed, for a guest that is already at the start. It ignores the hop back, and so is no rate of diffusion. Neighbours lie within 0.45 Å of the sum of the two covalent radii. Charges and volumes are Bader's, and are null where the program warned of unstable basins at or beside the guest, and for Be, whose charges proved erratic. Moments are Hirshfeld's, and in a host that is otherwise no magnet a small one on the cell alone may be an artefact. atoms_near lists those within 3.6 Å of the guest, by their x, y and z from it in Å. band is at the one k-point, and gives each image's distance of the guest from its start in Å, and its energy in eV. Of the other bands, an unfinished one was usually stopped as too high, so its top is no saddle, and one to no well ends under 0.05 eV below its top. band's_warnings are the program's own codes. estimated_change_at_a_relaxed_volume_eV comes from the pressures and the bulk modulus, and isn't included in any value.", "lab_check": "This missed its check. It rests on three loose measurements of Cu's activation energy, with a mark of 25% on average. The last probably includes the energy of solution, and our mean top over the element is 58% under it. We found no value that we could use for amorphous Ta–N, Ta–Si–N, Ti–Si–N, W–N or a carbide. In 32 scored cases in metallic glasses the same barrier was on average 53% off, and too low in all. So these single hops' barriers and rates shouldn't be taken for those of long-range diffusion. No solution energy was checked.", "known_errors": "Sites differ, so in nitrides and carbides a case's mean solution energy has a standard error of about 0.24 eV (34% of its typical size), and its mean barrier one of 0.23 eV (18%). In other hosts those are 0.16 eV (26%) and 0.18 eV (16%). A missed path leaves a barrier too high, and a missed site leaves a solution energy too high and usually its barrier too low. A settling of the glass that no run exposed counts as binding, and leaves a solution energy too low. The later rounds of the search lowered the first round's top by over 0.1 eV in 161 of 791 voids. In 5% of hops the motion across the top is chiefly the host's, so the barrier of the guest's own step may differ. In 15 cases, a search twice as hard from another seed moved 90 solution energies by a mean of 0.24 eV (31% of their mean size): 22 down and 14 up by over 0.1 eV, and at worst by 2.0. It moved 88 barriers by a mean of 0.29 eV (22% of their mean size): 22 down and 24 up by over 0.1 eV, and at worst by 2.5. It moved those 15 cases' mean barriers by a mean of 0.16 eV (12% of their mean size). Going from the one k-point to the mesh moved 1309 barriers of voids and vacancies by a mean of 0.05 eV (5% of their mean size), and a 3×3×3 mesh then moved 16 voids' barriers by a mean of 0.02 eV (1% of their mean size). VASP's r²SCAN, on the same structures, differed from 23 barriers by a mean of 0.005 eV (0.5% of their mean size). The test of a top's order left 13 voids' barriers unchanged, 12 of them in metallic glasses. Three more, in trial cells of nitrides, gave no comparison, as the repeat found a lower start. No larger cell was tried.", "the_host": {"cells": "3 periodic cells with no surface, chosen from four or five for a low energy and no strong Bragg peak, though so small a cell can be partly ordered or demixed. Learned potentials quenched them from the melt (NEP89, under 1 GPa, at about 200 and 800 K/ps). The learned PET-MAD-S 1.6 annealed each briefly and kept whichever of 510 or more local disturbances, swaps of unlike atoms among them, lowered it, and r²SCAN relaxed it to about zero stress. Such a glass can still settle further, and a deposited film can be more porous, less pure or crystalline.", "atoms_in_a_cell": {"C": 36, "W": 72}, "in_r²SCAN_without_spin": {"density_g_cm3": 16.52, "one_cell's_rough_bulk_modulus_GPa": 310, "states_at_the_Fermi_level_per_eV_and_atom": 0.44, "mean_Bader_charges_e": {"C": -1.6, "W": 0.8}}}, "over_the_voids": {"solution_energy_eV": {"count": 6, "r²SCAN's_range": [-1.81, 0.95], "r²SCAN's_standard_error": 0.37, "methods'_agreement_beyond_0.05_eV": {"on_each_member's_sign": {"agree": 5, "disagree": 1}, "on_each_pair's_order": {"agree": 14, "disagree": 1}}}, "barrier_eV": {"count": 6, "r²SCAN's_range": [2.12], "r²SCAN's_standard_error": 0.38, "methods'_agreement_beyond_0.05_eV": {"on_each_member's_sign": {"agree": 6, "disagree": 0}, "on_each_pair's_order": {"agree": 14, "disagree": 0, "too_close_to_tell": 1}}}, "top_over_the_element_eV": {"count": 6, "r²SCAN's_range": [0.79], "r²SCAN's_standard_error": 0.47, "methods'_agreement_beyond_0.05_eV": {"on_each_member's_sign": {"agree": 6, "disagree": 0}, "on_each_pair's_order": {"agree": 15, "disagree": 0}}}}, "voids": [{"cell": 1, "doubts": ["Some of these results are doubtful; see the notes after them."], "solution_energy_eV": {"r²SCAN": -0.22, "PBEsol": -0.35, "RPBE": -0.07}, "barrier_eV": {"r²SCAN": 2.82, "PBEsol": 2.8, "RPBE": 2.53}, "top_over_the_element_eV": {"r²SCAN": 2.6, "PBEsol": 2.44, "RPBE": 2.46}, "end_over_start_eV": {"r²SCAN": 1.92, "PBEsol": 1.77, "RPBE": 1.7}, "log10_of_the_hop's_rate_per_s": {"100 °C": {"r²SCAN": -25.2, "PBEsol": -24.9, "RPBE": -21.3, "spread": 3.9}, "400 °C": {"r²SCAN": -8.0, "PBEsol": -7.8, "RPBE": -5.8, "spread": 2.2}}, "host_settled_in_another_run_by_eV": {"r²SCAN": 0.63}, "in_r²SCAN": {"start's_distance_from_the_void_Å": 1.4, "at_the_start": {"neighbours": {"C": {"count": 4, "shortest_Å": 2.22, "mean_Å": 2.33}, "W": {"count": 13, "shortest_Å": 2.79, "mean_Å": 3.19}}, "charge_e": 1.69, "volume_Å³": 12.2, "moment_μB": 0.0, "atoms_near": "C -0.79 -0.45 -2.02; C -2.10 0.13 0.71; C 1.83 -1.10 1.07; C 0.71 2.00 1.28; W 1.58 2.23 -0.56; W -1.60 2.08 1.18; W 1.05 -1.23 -2.50; W 2.90 -0.62 -0.66; W -2.14 -1.91 1.03; W 1.13 -2.85 0.22; W 2.32 0.69 1.96; W -2.78 -0.10 -1.42; W 0.79 -1.55 2.82; W -0.18 1.40 -3.10; W -1.22 -2.76 -1.77; W -1.30 3.08 -1.29"}, "host_atoms_displaced_over_1_Å_at_the_start": {"C": 2, "W": 2}, "rise_in_the_cell's_pressure_on_insertion_GPa": 3.43, "estimated_change_at_a_relaxed_volume_eV": {"solution_energy": -0.16, "barrier": -0.13}, "at_the_top": {"neighbours": {"C": {"count": 4, "shortest_Å": 2.18, "mean_Å": 2.47}, "W": {"count": 12, "shortest_Å": 2.58, "mean_Å": 3.12}}, "charge_e": 1.58, "volume_Å³": 12.4, "moment_μB": 0.0}, "moving_most_across_the_top": "W, 4.2 Å from the guest", "at_the_end": {"neighbours": {"C": {"count": 4, "shortest_Å": 2.23, "mean_Å": 2.33}, "W": {"count": 11, "shortest_Å": 2.75, "mean_Å": 3.13}}, "charge_e": 1.58, "volume_Å³": 12.1, "moment_μB": 0.0}, "jump_Å": 2.09, "neighbours_left_behind": 7, "other_atoms_that_moved_over_1_Å": ["W 2.4", "C 1.8", "W 1.8", "W 1.6", "C 1.0"], "band": [[0.0, 0.0], [0.0, 0.43], [0.1, 0.47], [0.3, 1.3], [0.5, 1.82], [0.8, 2.46], [0.8, 2.8], [1.3, 2.57], [1.6, 2.45], [1.8, 2.14], [2.1, 1.9]], "moved_with_spin": false, "rise_in_the_cell's_pressure_from_start_to_top_GPa": 1.21}, "notes_on_the_results": {"doubts": ["The guest was still finding lower places when its search ended, so fewer ways out of the last were tried."]}}, {"cell": 1, "took_the_site_of_a_host_atom": "W", "solution_energy_eV": {"r²SCAN": 0.95, "PBEsol": 0.72, "RPBE": 0.89}, "barrier_eV": {"r²SCAN": 2.12, "PBEsol": 2.05, "RPBE": 2.02}, "top_over_the_element_eV": {"r²SCAN": 3.07, "PBEsol": 2.77, "RPBE": 2.91}, "end_over_start_eV": {"r²SCAN": -1.4, "PBEsol": -1.19, "RPBE": -1.31}, "log10_of_the_hop's_rate_per_s": {"100 °C": {"r²SCAN": -15.8, "PBEsol": -14.8, "RPBE": -14.4, "spread": 1.4}, "400 °C": {"r²SCAN": -2.7, "PBEsol": -2.2, "RPBE": -2.0, "spread": 0.7}}, "host_settled_in_another_run_by_eV": {"r²SCAN": 0.73}, "in_r²SCAN": {"start's_distance_from_the_void_Å": 1.4, "at_the_start": {"neighbours": {"C": {"count": 2, "shortest_Å": 2.16, "mean_Å": 2.34}, "W": {"count": 13, "shortest_Å": 2.73, "mean_Å": 3.14}}, "charge_e": 1.44, "volume_Å³": 12.9, "moment_μB": 0.0, "atoms_near": "C -0.66 1.46 1.45; C 1.51 -1.07 1.71; W -1.92 -1.79 -0.75; W 2.02 1.21 -1.45; W 1.04 -1.83 -1.87; W 1.19 2.47 0.97; W -2.02 -0.08 2.15; W 0.80 0.58 2.81; C -0.91 -1.18 -2.68; W -0.24 -2.35 1.96; W -2.01 0.58 -2.25; W -0.22 2.55 -2.10; W 2.19 -2.48 0.36; C 3.03 1.63 0.37; W -1.55 3.15 0.33"}, "host_atoms_displaced_over_1_Å_at_the_start": {"C": 1, "W": 1}, "rise_in_the_cell's_pressure_on_insertion_GPa": 4.2, "estimated_change_at_a_relaxed_volume_eV": {"solution_energy": -0.26, "barrier": 0.01}, "at_the_top": {"neighbours": {"C": {"count": 3, "shortest_Å": 2.15, "mean_Å": 2.4}, "W": {"count": 11, "shortest_Å": 2.54, "mean_Å": 2.99}}, "charge_e": 1.33, "volume_Å³": 11.9, "moment_μB": 0.0, "atoms_near": "C 1.70 -0.18 1.31; C -0.80 2.17 0.66; W -0.82 1.76 -1.64; C -1.75 -1.98 -0.01; W 0.82 -0.77 -2.48; W -2.16 0.77 1.50; W -0.56 -2.00 1.79; W 2.20 -1.65 -0.10; W -2.17 -0.66 -1.57; W 0.79 1.49 2.24; W -0.27 -3.18 -1.00; W 0.98 3.21 0.25; C -1.01 -0.08 -3.27; C 0.90 -3.26 0.70; C -2.22 -0.94 2.62; W 3.38 0.88 0.71; W 1.79 2.25 -2.12"}, "moving_most_across_the_top": "the guest", "at_the_end": {"neighbours": {"C": {"count": 4, "shortest_Å": 2.21, "mean_Å": 2.29}, "W": {"count": 12, "shortest_Å": 2.83, "mean_Å": 3.1}}, "charge_e": 1.74, "volume_Å³": 11.7, "moment_μB": 0.0}, "jump_Å": 2.85, "neighbours_left_behind": 8, "other_atoms_that_moved_over_1_Å": ["W 2.7", "W 2.4", "C 1.1", "C 1.0"], "band": [[0.0, 0.0], [0.4, 0.83], [0.8, 1.42], [0.9, 1.36], [0.9, 1.32], [1.2, 1.95], [1.9, 0.9], [2.3, -0.01], [2.6, -0.77], [2.8, -1.59], [2.9, -1.37]], "band's_warnings": ["neb_end_point"], "other_bands'_tops_eV": ["2.16 (unfinished)", "6.62 (unfinished)"], "moved_with_spin": false, "rise_in_the_cell's_pressure_from_start_to_top_GPa": -0.07}}, {"cell": 2, "took_the_site_of_a_host_atom": "W", "solution_energy_eV": {"r²SCAN": -1.81, "PBEsol": -1.85, "RPBE": -1.61}, "barrier_eV": {"r²SCAN": 2.6, "PBEsol": 2.59, "RPBE": 2.31}, "top_over_the_element_eV": {"r²SCAN": 0.79, "PBEsol": 0.74, "RPBE": 0.7}, "end_over_start_eV": {"r²SCAN": 1.87, "PBEsol": 2.25, "RPBE": 1.68}, "log10_of_the_hop's_rate_per_s": {"100 °C": {"r²SCAN": -22.2, "PBEsol": -22.1, "RPBE": -18.3, "spread": 3.9}, "400 °C": {"r²SCAN": -6.3, "PBEsol": -6.3, "RPBE": -4.1, "spread": 2.2}}, "in_r²SCAN": {"start's_distance_from_the_void_Å": 2.8, "at_the_start": {"neighbours": {"C": {"count": 5, "shortest_Å": 2.23, "mean_Å": 2.37}, "W": {"count": 13, "shortest_Å": 2.8, "mean_Å": 3.23}}, "charge_e": 1.78, "volume_Å³": 11.7, "moment_μB": 0.0, "atoms_near": "C 1.20 1.76 -0.63; C -2.24 0.69 -0.10; C 1.84 -1.25 -0.94; C -0.01 -0.02 2.43; C -0.40 -0.56 -2.35; W -1.74 0.98 1.97; W -1.07 -2.41 -1.11; W 1.90 0.50 -2.08; W -0.64 -2.14 2.07; W 2.99 -0.28 0.51; W 1.24 -2.83 0.20; W -1.74 2.63 -0.67; W -2.97 -1.18 0.57; W 0.54 3.19 0.71; W -2.69 -0.25 -2.05; W 1.81 -0.79 2.96"}, "host_atoms_displaced_over_1_Å_at_the_start": {"C": 1, "W": 1}, "rise_in_the_cell's_pressure_on_insertion_GPa": 3.8, "estimated_change_at_a_relaxed_volume_eV": {"solution_energy": -0.19, "barrier": -0.21}, "at_the_top": {"neighbours": {"C": {"count": 4, "shortest_Å": 2.23, "mean_Å": 2.29}, "W": {"count": 11, "shortest_Å": 2.73, "mean_Å": 3.09}}, "charge_e": 1.74, "volume_Å³": 12.0, "moment_μB": 0.0}, "moving_most_across_the_top": "W, 5.3 Å from the guest", "at_the_end": {"neighbours": {"C": {"count": 4, "shortest_Å": 2.23, "mean_Å": 2.27}, "W": {"count": 11, "shortest_Å": 2.86, "mean_Å": 3.07}}, "charge_e": 1.76, "volume_Å³": 11.8, "moment_μB": 0.0}, "jump_Å": 2.04, "neighbours_left_behind": 8, "other_atoms_that_moved_over_1_Å": ["W 1.5", "W 1.3", "C 1.1", "C 1.1"], "band": [[0.0, 0.0], [0.1, 0.33], [0.3, 1.27], [0.9, 2.21], [1.4, 2.45], [1.6, 2.72], [1.7, 2.56], [2.1, 2.43], [2.1, 2.28], [2.1, 2.06], [2.0, 1.94]], "other_bands'_tops_eV": ["3.29 (unfinished)", "3.29 (unfinished)"], "moved_with_spin": false, "rise_in_the_cell's_pressure_from_start_to_top_GPa": 1.66}}, {"cell": 2, "took_the_site_of_a_host_atom": "W", "barrier_eV": {"PBEsol": 4.97, "RPBE": 4.41}, "end_over_start_eV": {"PBEsol": 4.36, "RPBE": 3.75}, "log10_of_the_hop's_rate_per_s": {"100 °C": {"r²SCAN": -48.1, "PBEsol": -54.2, "RPBE": -46.6, "spread": 7.6}, "400 °C": {"r²SCAN": -20.6, "PBEsol": -24.0, "RPBE": -19.9, "spread": 4.1}}, "in_r²SCAN": {"start's_distance_from_the_void_Å": 1.7, "at_the_start": {"neighbours": {"C": {"count": 4, "shortest_Å": 2.28, "mean_Å": 2.37}, "W": {"count": 12, "shortest_Å": 2.69, "mean_Å": 3.18}}, "charge_e": 1.62, "volume_Å³": 12.8, "moment_μB": 0.0}, "host_atoms_displaced_over_1_Å_at_the_start": {"W": 1}, "rise_in_the_cell's_pressure_on_insertion_GPa": 4.7, "estimated_change_at_a_relaxed_volume_eV": {"solution_energy": -0.3, "barrier": -0.42}, "at_the_top": {"neighbours": {"C": {"count": 4, "shortest_Å": 2.15, "mean_Å": 2.26}, "W": {"count": 12, "shortest_Å": 2.77, "mean_Å": 3.16}}, "charge_e": 1.68, "volume_Å³": 11.8, "moment_μB": 0.0}, "moving_most_across_the_top": "W, 2.8 Å from the guest", "at_the_end": {"neighbours": {"C": {"count": 5, "shortest_Å": 2.25, "mean_Å": 2.37}, "W": {"count": 12, "shortest_Å": 2.81, "mean_Å": 3.19}}, "charge_e": 1.79, "volume_Å³": 12.0, "moment_μB": 0.0}, "jump_Å": 2.55, "neighbours_left_behind": 8, "other_atoms_that_moved_over_1_Å": ["W 2.4", "W 1.6", "W 1.0", "C 1.0"], "band": [[0.0, 0.0], [0.1, 0.26], [0.1, 0.88], [0.8, 2.61], [1.4, 3.51], [1.8, 4.02], [2.2, 4.31], [2.4, 4.41], [2.5, 4.24], [2.6, 3.84], [2.5, 3.78]], "moved_with_spin": false, "rise_in_the_cell's_pressure_from_start_to_top_GPa": 2.57}}, {"cell": 3, "solution_energy_eV": {"r²SCAN": 0.07, "PBEsol": -0.08, "RPBE": 0.09}, "barrier_eV": {"r²SCAN": 2.16, "PBEsol": 2.39, "RPBE": 2.05}, "top_over_the_element_eV": {"r²SCAN": 2.23, "PBEsol": 2.31, "RPBE": 2.14}, "end_over_start_eV": {"r²SCAN": 1.49, "PBEsol": 1.75, "RPBE": 1.49}, "log10_of_the_hop's_rate_per_s": {"100 °C": {"r²SCAN": -16.3, "PBEsol": -19.4, "RPBE": -14.8, "spread": 4.6}, "400 °C": {"r²SCAN": -3.0, "PBEsol": -4.7, "RPBE": -2.2, "spread": 2.5}}, "in_r²SCAN": {"start's_distance_from_the_void_Å": 0.4, "at_the_start": {"neighbours": {"C": {"count": 4, "shortest_Å": 2.14, "mean_Å": 2.34}, "W": {"count": 10, "shortest_Å": 2.73, "mean_Å": 2.93}}, "charge_e": 1.51, "volume_Å³": 11.5, "moment_μB": 0.0, "atoms_near": "C 0.75 0.26 -1.99; C 1.16 0.59 1.74; C -1.62 -1.36 -1.35; C -1.72 1.85 0.35; W -1.56 0.72 -2.13; W 0.33 -1.95 -1.93; W -2.25 0.27 1.59; W -0.04 2.37 1.55; W 2.43 -1.07 0.99; W 0.01 -1.29 2.52; W 0.91 2.35 -1.66; W -1.63 -2.51 0.47; W 2.77 -0.20 -1.60; W 2.63 1.88 0.82"}, "host_atoms_displaced_over_1_Å_at_the_start": {}, "rise_in_the_cell's_pressure_on_insertion_GPa": 4.1, "estimated_change_at_a_relaxed_volume_eV": {"solution_energy": -0.23, "barrier": -0.21}, "at_the_top": {"neighbours": {"C": {"count": 6, "shortest_Å": 2.21, "mean_Å": 2.54}, "W": {"count": 11, "shortest_Å": 2.77, "mean_Å": 3.15}}, "charge_e": 1.74, "volume_Å³": 12.1, "moment_μB": 0.0}, "moving_most_across_the_top": "the guest", "at_the_end": {"neighbours": {"C": {"count": 5, "shortest_Å": 2.26, "mean_Å": 2.29}, "W": {"count": 12, "shortest_Å": 2.83, "mean_Å": 3.18}}, "charge_e": 1.8, "volume_Å³": 11.6, "moment_μB": 0.0}, "jump_Å": 2.13, "neighbours_left_behind": 5, "other_atoms_that_moved_over_1_Å": ["W 2.2", "W 1.5", "C 1.2", "C 1.0"], "band": [[0.0, 0.0], [0.2, 0.19], [0.5, 1.03], [0.7, 1.84], [1.3, 2.09], [2.0, 1.65], [2.1, 1.51]], "other_bands'_tops_eV": ["2.73", "2.47 (unfinished)", "2.92 (unfinished)", "4.59 (unfinished)", "4.99 (unfinished)"], "moved_with_spin": false, "rise_in_the_cell's_pressure_from_start_to_top_GPa": 1.58}}, {"cell": 3, "took_the_site_of_a_host_atom": "W", "doubts": ["Some of these results are doubtful; see the notes after them."], "solution_energy_eV": {"r²SCAN": -0.13, "PBEsol": -0.42, "RPBE": -0.11}, "barrier_eV": {"r²SCAN": 3.69, "PBEsol": 4.04, "RPBE": 3.46}, "top_over_the_element_eV": {"r²SCAN": 3.56, "PBEsol": 3.62, "RPBE": 3.36}, "end_over_start_eV": {"r²SCAN": 3.02, "PBEsol": 3.38, "RPBE": 2.99}, "log10_of_the_hop's_rate_per_s": {"100 °C": {"r²SCAN": -36.9, "PBEsol": -41.6, "RPBE": -33.9, "spread": 7.7}, "400 °C": {"r²SCAN": -14.5, "PBEsol": -17.1, "RPBE": -12.8, "spread": 4.3}}, "in_r²SCAN": {"start's_distance_from_the_void_Å": 2.0, "at_the_start": {"neighbours": {"C": {"count": 2, "shortest_Å": 2.21, "mean_Å": 2.24}, "W": {"count": 12, "shortest_Å": 2.71, "mean_Å": 3.01}}, "charge_e": 1.51, "volume_Å³": 12.0, "moment_μB": 0.0}, "host_atoms_displaced_over_1_Å_at_the_start": {"C": 1, "W": 3}, "rise_in_the_cell's_pressure_on_insertion_GPa": 3.62, "estimated_change_at_a_relaxed_volume_eV": {"solution_energy": -0.18, "barrier": -0.43}, "at_the_top": {"neighbours": {"C": {"count": 2, "shortest_Å": 2.12, "mean_Å": 2.21}, "W": {"count": 12, "shortest_Å": 2.69, "mean_Å": 3.07}}, "charge_e": 1.54, "volume_Å³": 12.4, "moment_μB": 0.0}, "moving_most_across_the_top": "C, 5.0 Å from the guest", "at_the_end": {"neighbours": {"C": {"count": 4, "shortest_Å": 2.15, "mean_Å": 2.55}, "W": {"count": 12, "shortest_Å": 2.82, "mean_Å": 3.07}}, "charge_e": 1.62, "volume_Å³": 12.3, "moment_μB": 0.0}, "jump_Å": 2.6, "neighbours_left_behind": 6, "other_atoms_that_moved_over_1_Å": ["W 2.5", "C 1.5", "W 1.3", "C 1.3", "C 1.0"], "band": [[0.0, 0.0], [0.2, 0.55], [0.2, 0.76], [0.2, 0.71], [0.9, 2.55], [1.7, 2.7], [1.9, 3.11], [2.0, 3.62], [2.0, 3.46], [2.2, 3.46], [2.6, 2.95]], "other_bands'_tops_eV": ["4.08 (unfinished)", "4.24 (unfinished)", "8.02 (unfinished)"], "moved_with_spin": false, "rise_in_the_cell's_pressure_from_start_to_top_GPa": 3.06}, "notes_on_the_results": {"doubts": ["The motion across the top is chiefly that of other atoms, so the barrier of the hopping atom's own step may differ."]}}], "run_times": ["a search for paths on the learned potential PET-MAD-S 1.6 (109 atoms): 6,720 s on 16 vCPUs (Intel Xeon).", "r²SCAN relaxations and elastic bands in our DFT code, for a guest in a void, 14 runs (109 atoms): 14 to 93 s each on one H100.", "searches for saddles and their ends with a learned potential, and not DFT, 8 runs (109 atoms): 7 to 87 s each on one shared H100.", "a search for paths on the learned potential PET-MAD-S 1.6, 4 runs (109 atoms): 1,416 to 2,558 s each on 4 vCPUs (Intel Xeon).", "searches for lower electronic states, and single points in r²SCAN, PBEsol and RPBE, in our DFT code, 6 runs (109 atoms): 76 to 98 s each on one H100.", "r²SCAN relaxation of an element's crystal in our DFT code (2 atoms): 12 s on 8 vCPUs (AMD EPYC).", "PBEsol relaxation of an element's crystal in our DFT code (2 atoms): 8 s on 8 vCPUs (AMD EPYC).", "RPBE relaxation of an element's crystal in our DFT code (2 atoms): 9 s on 8 vCPUs (AMD EPYC).", "searches for lower electronic states, and single points in r²SCAN, PBEsol and RPBE, in our DFT code, 3 runs (108 atoms): 27 to 38 s each on one H200."]}